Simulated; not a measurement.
{"title": "The resistivity that dilute Li adds to Ru", "method": "Plane-wave PAW DFT in our DFT code, at 570 eV with a Fermi–Dirac smearing of 0.1 eV. In a small cell of 72 sites, r²SCAN relaxed each defect from one or more shaken starts with no symmetry, and the lowest end was searched for lower electronic and magnetic states in each functional but LAK, which is run without spin, and only where r²SCAN finds no moment. A moment that gains under 0.01 eV is dropped. That form, and up to two within 0.2 eV of it, were then relaxed with their symmetry held in a large cell of 216 sites at the crystal's own lattice, which chose between them. The resistivity is that of a lone defect in the infinite metal, to all orders in the large cell's self-consistent potential (on 4×4×4 k-points), and is averaged over its equivalent sites and orientations. One at.% is one defect for each 100 of the crystal's atoms. PBEsol, RPBE and LAK take the same structure, scaled to their own volume of the crystal. It's the cold, dilute limit, with no phonons, clusters or Kondo effect, and with no spin–orbit coupling unless that is named.", "our tests": "In our r²SCAN tests on about ten symmetric defects in six good metals, a denser mesh or a smearing of 0.04 eV changed the resistivity by at most 2%, and a cell of half the size by at most 4% (or 5% for one very weak scatterer). On 28 impurities' places, about twice as many fresh starts of the same kinds found nothing lower by more than about 0.01 eV, but other kinds of start often did. The functionals' spread is no bound on the error. Where H, B, C, N, O, F, P, S, Cl or Ar stands for a host atom, it was also searched from farther off that site. That found a lower form or pair at about one site in five, as their records say. Other guests had that search only in a few roomy hosts. About 600 of the searched sites also had a wider search in VASP, which led to a still lower form or pair at about 4% of them, so some of the rest probably have one too.", "lab check": "This method passed its lab check on elemental metals. The main method differed from the measured residual resistivities of 67 solutes and vacancies, in 12 elemental metals, by 30% on average, where our limit for passing is 35%. The 6 vacancies were off by a factor of 1.6 on average (5 too high), and the 12 solutes in cobalt by a factor of 1.6 on average (11 too low). The worst was a magnetic solute, too low by a factor of 4.9 in r²SCAN, but within a quarter in three other functionals. The main method differed from 6 less certain values, among them Ru's only two, by a factor of 2.3 on average. We found no measurement for Rh, Ir or a compound.", "host": {"formula": "Ru", "structure": "hcp", "space group": "P6_3/mmc (194)", "a, b and c in r²SCAN, Å": [2.705, 2.705, 4.264]}, "defects": [{"defect": "Li on the Ru site", "the added resistivity in the dilute limit, in µΩ·cm per at.%, as a mean over directions": {"r²SCAN": 6.35, "PBEsol": 6.4, "RPBE": 6.43, "LAK": 6.38}, "the methods' range, as % of their mean": 1, "that resistivity along each axis, in r²SCAN": {"a": 6.74, "c": 5.57}, "that resistivity from the small cell, in r²SCAN": {"relaxed": 6.37, "with the host's atoms left on their sites": 6.39}, "the relaxed defect, in r²SCAN": {"nearest atoms' distances from it, Å (and those of their sites in the perfect crystal)": ["6 Ru at 2.65 (2.64)", "6 Ru at 2.71 (2.70)"], "largest move of a host atom, Å": 0.02, "swelling of the crystal at a fixed number of sites, Å³, from the stress": -1.2, "Bader charge, e": 0.83}, "search": {"starts": 1}}], "series": ["The resistivity of Li in place of an atom in conductors for wiring", "The resistivity of foreign atoms on the Ru site of Ru"], "structures, in r²SCAN": {"crystal": {"primitive vectors, Å": [[2.7045, 0.0, 0.0], [-1.3523, 2.3422, 0.0], [0.0, 0.0, 4.2635]], "atoms, Å": ["Ru 0 1.5615 1.0659", "Ru 1.3523 0.7807 3.1976"], "supercell, in primitive vectors": [[3, -3, 0], [-3, -6, 0], [0, 0, -4]]}, "Li on the Ru site": {"place in the crystal, Å": [0.0, 1.561, 1.066], "nearest atoms, from there": ["Li 0 0 0", "Ru 0 1.551 -2.154", "Ru 0 1.551 2.154", "Ru 1.343 -0.776 -2.154", "Ru 1.343 -0.776 2.154", "Ru -1.343 -0.776 -2.154", "Ru -1.343 -0.776 2.154", "Ru 2.711 0.001 0", "Ru 1.356 2.347 0", "Ru -1.356 2.347 0", "Ru 1.355 -2.348 0", "Ru -1.355 -2.348 0", "Ru -2.711 0.001 0", "Ru 2.696 1.557 -2.123", "Ru 2.696 1.557 2.123", "Ru 0 -3.114 -2.123", "Ru 0 -3.114 2.123", "Ru -2.696 1.557 -2.123", "Ru -2.696 1.557 2.123", "Ru 0 0 4.253", "Ru 0 0 -4.253"]}}, "run_times": ["r²SCAN relaxation of the perfect crystal in our DFT code (2 atoms): 9 s on 8 vCPUs (AMD EPYC).", "r²SCAN relaxations from several starts, without symmetry, in our DFT code (72 atoms): 1,859 s on 16 vCPUs (Intel Xeon).", "r²SCAN search for lower electronic states in our DFT code (72 atoms): 1,906 s on 16 vCPUs (AMD EPYC 9755).", "PBEsol stresses of the perfect crystal, for its volume, in our DFT code (2 atoms): 14 s on 8 vCPUs (AMD EPYC).", "PBEsol search for lower electronic states in our DFT code (72 atoms): 328 s on 16 vCPUs (Intel Xeon).", "RPBE stresses of the perfect crystal, for its volume, in our DFT code (2 atoms): 15 s on 8 vCPUs (AMD EPYC).", "RPBE search for lower electronic states in our DFT code (72 atoms): 818 s on 16 vCPUs (AMD EPYC).", "r²SCAN relaxation in our DFT code (216 atoms): 513 s on 16 vCPUs (Intel Xeon 6975P-C).", "r²SCAN residual resistivity in our DFT code, in which at least one calculation stopped for want of memory: 810 s on 16 vCPUs (Intel Xeon 6975P-C).", "r²SCAN residual resistivity in our DFT code (216 atoms): 36 s on one H100.", "PBEsol residual resistivity in our DFT code, in which at least one calculation stopped for want of memory: 541 s on 16 vCPUs (Intel Xeon 6975P-C).", "PBEsol residual resistivity in our DFT code (216 atoms): 28 s on one H100.", "RPBE residual resistivity in our DFT code, in which at least one calculation stopped for want of memory: 484 s on 16 vCPUs (Intel Xeon 6975P-C).", "RPBE residual resistivity in our DFT code (216 atoms): 32 s on one H100.", "LAK stresses of the perfect crystal, for its volume, in our DFT code (2 atoms): 19 s on 8 vCPUs (AMD EPYC).", "LAK residual resistivity in our DFT code, in which at least one calculation stopped for want of memory: 347 s on 16 vCPUs (Intel Xeon 6975P-C).", "LAK residual resistivity in our DFT code (216 atoms): 46 s on one H100.", "r²SCAN residual resistivity in our DFT code, 2 runs (72 atoms): 159 to 161 s each on 16 vCPUs (Intel Xeon 6975P-C).", "r²SCAN single point on the perfect supercell in our DFT code, 2 runs (72 to 216 atoms): 18 to 61 s each on 16 vCPUs (AMD EPYC).", "PBEsol single point on the perfect supercell in our DFT code (216 atoms): 57 s on 16 vCPUs (AMD EPYC).", "RPBE single point on the perfect supercell in our DFT code (216 atoms): 56 s on 16 vCPUs (AMD EPYC).", "r²SCAN stresses of the perfect crystal, for its volume, in our DFT code (2 atoms): 17 s on 8 vCPUs (AMD EPYC)."]}